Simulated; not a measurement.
{"formula": "Y4BSeS2", "space_group": "I-4m2", "property": "Bader charges", "method": {"name": "r²SCAN, with Bader's analysis of the density", "program": "our DFT code", "known_error": "In our tests on over 100 crystals, our DFT code's and VASP's mean charges of an element differed by 0.01 e in the median, and by about 0.3 e at most, in perchlorates, where our DFT code's match a calculation with all the electrons."}, "notes": ["A Bader charge is not an oxidation state: in a salt it's usually smaller, and in an alloy it also counts how the atoms share the space.", "Our own script averages the atoms' charges, and gives any maximum of the density on a bond between two like atoms of a non-metal or metalloid to those atoms.", "Electrons between the atoms, as in an electride, count as an atom's unless the density has a maximum there."], "values": {"mean_charges_e": {"Y": 1.76, "B": -2.27, "Se": -1.57, "S": -1.59}, "mean_basin_volumes_Å3": {"Y": 15.5, "B": 26.9, "Se": 29.3, "S": 27.5}}, "structure": {"cell": {"a": 5.559, "c": 11.196}, "sites": [["Y", "4e", 0, 0, 0.2307], ["Y", "4f", 0, 0.5, 0.5042], ["B", "2a", 0, 0, 0], ["Se", "2c", 0, 0.5, 0.25], ["S", "2b", 0, 0, 0.5], ["S", "2d", 0, 0.5, 0.75]], "relaxed_in": "r²SCAN", "starting_structure": "a calculated one from the Alexandria database"}, "ground_state": {"method": "r²SCAN", "program": "our DFT code", "energy_above_hull_meV_per_atom": 54, "magnetic_order": "none"}, "run_times": {"this_property": ["Our DFT code, r²SCAN single point with Bader charges (8 atoms, 600 k-points): 14 s on 4 vCPUs (AMD EPYC)."]}}